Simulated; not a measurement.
{"series": "Responses to fields and strains: Al0.67Sc0.33N with 2 Ca on cation sites and 2 X on cation sites, in a cell of 48 formula units, stress-free", "what_changes": "the element X", "about": "These values are gathered from the members' own records, and the series may have further members that aren't given here. A pair of members is compared in the methods that have both. The methods disagree on it if two put it in opposite orders, each by more than any stated margin, and it's otherwise too close to tell if one is within that margin. Signs are counted likewise. A percentage is null where the mean size is within the margin. Agreement between methods doesn't show that they're right.", "quantities": [{"quantity": "the wurtzite phase's static permittivity along c", "methods_and_checks": ["DFT, for one domain at 0 K, from structures that the learned potential PET-MAD proposed. Each functional has its own relaxations. Against measurements, the static permittivity of stress-free cells in r²SCAN+rVV10 had errors of −35 to +15% (9 values) in AlN and its alloys."], "members": [{"member": "Ti", "r²SCAN+rVV10": 13.72, "r²SCAN": 13.68, "PBEsol": 14.86, "LDA": 14.75, "HSE06": 13.51}, {"member": "Hf", "r²SCAN+rVV10": 13.54, "r²SCAN": 13.5, "PBEsol": 14.68, "LDA": 14.59, "HSE06": 13.36}, {"member": "Si", "r²SCAN+rVV10": 12.88, "r²SCAN": 12.89, "PBEsol": 13.8, "LDA": 13.6, "HSE06": 12.7}], "agreement": {"margin": 0.05, "all methods": {"on_each_member's_sign": {"agree": 3, "disagree": 0}, "on_each_pair's_order": {"agree": 3, "disagree": 0}}, "r²SCAN against r²SCAN+rVV10": {"on_each_member's_sign": {"agree": 3, "disagree": 0}, "on_each_pair's_order": {"agree": 3, "disagree": 0}, "mean_difference": -0.0233, "mean_absolute_difference_as_percent_of_the_mean_size": 0.2, "mean_absolute_difference_in_changes_between_members_as_percent_of_their_mean_size": 6.0}, "PBEsol against r²SCAN+rVV10": {"on_each_member's_sign": {"agree": 3, "disagree": 0}, "on_each_pair's_order": {"agree": 3, "disagree": 0}, "mean_difference": 1.07, "mean_absolute_difference_as_percent_of_the_mean_size": 8.0, "mean_absolute_difference_in_changes_between_members_as_percent_of_their_mean_size": 26.2}, "LDA against r²SCAN+rVV10": {"on_each_member's_sign": {"agree": 3, "disagree": 0}, "on_each_pair's_order": {"agree": 3, "disagree": 0}, "mean_difference": 0.933, "mean_absolute_difference_as_percent_of_the_mean_size": 7.0, "mean_absolute_difference_in_changes_between_members_as_percent_of_their_mean_size": 39.3}, "HSE06 against r²SCAN+rVV10": {"on_each_member's_sign": {"agree": 3, "disagree": 0}, "on_each_pair's_order": {"agree": 3, "disagree": 0}, "mean_difference": -0.19, "mean_absolute_difference_as_percent_of_the_mean_size": 1.4, "mean_absolute_difference_in_changes_between_members_as_percent_of_their_mean_size": 3.6}}}, {"quantity": "the wurtzite phase's e33, in C/m²", "methods_and_checks": ["DFT, for one domain at 0 K, from structures that the learned potential PET-MAD proposed. Each functional has its own relaxations. Against measurements, the constants e of stress-free cells in r²SCAN+rVV10 had errors of −13 to +24% (14 values) in AlN and its alloys."], "members": [{"member": "Ti", "r²SCAN+rVV10": 2.59, "r²SCAN": 2.47, "PBEsol": 2.79, "LDA": 2.98, "HSE06": 2.57}, {"member": "Hf", "r²SCAN+rVV10": 2.58, "r²SCAN": 2.47, "PBEsol": 2.8, "LDA": 3.0, "HSE06": 2.58}, {"member": "Si", "r²SCAN+rVV10": 2.37, "r²SCAN": 2.29, "PBEsol": 2.49, "LDA": 2.63, "HSE06": 2.36}], "agreement": {"margin": 0.015, "all methods": {"on_each_member's_sign": {"agree": 3, "disagree": 0}, "on_each_pair's_order": {"agree": 2, "disagree": 0, "too_close_to_tell": 1}}, "r²SCAN against r²SCAN+rVV10": {"on_each_member's_sign": {"agree": 3, "disagree": 0}, "on_each_pair's_order": {"agree": 2, "disagree": 0, "too_close_to_tell": 1}, "mean_difference": -0.103, "mean_absolute_difference_as_percent_of_the_mean_size": 4.1, "mean_absolute_difference_in_changes_between_members_as_percent_of_their_mean_size": 18.2}, "PBEsol against r²SCAN+rVV10": {"on_each_member's_sign": {"agree": 3, "disagree": 0}, "on_each_pair's_order": {"agree": 2, "disagree": 0, "too_close_to_tell": 1}, "mean_difference": 0.18, "mean_absolute_difference_as_percent_of_the_mean_size": 7.2, "mean_absolute_difference_in_changes_between_members_as_percent_of_their_mean_size": 45.5}, "LDA against r²SCAN+rVV10": {"on_each_member's_sign": {"agree": 3, "disagree": 0}, "on_each_pair's_order": {"agree": 2, "disagree": 0, "too_close_to_tell": 1}, "mean_difference": 0.357, "mean_absolute_difference_as_percent_of_the_mean_size": 14.2, "mean_absolute_difference_in_changes_between_members_as_percent_of_their_mean_size": 72.7}, "HSE06 against r²SCAN+rVV10": {"on_each_member's_sign": {"agree": 3, "disagree": 0}, "on_each_pair's_order": {"agree": 2, "disagree": 0, "too_close_to_tell": 1}, "mean_difference": -0.01, "mean_absolute_difference_as_percent_of_the_mean_size": 0.4, "mean_absolute_difference_in_changes_between_members_as_percent_of_their_mean_size": 9.1}}}, {"quantity": "the wurtzite phase's d33 with its plane clamped, in pm/V", "methods_and_checks": ["DFT, for one domain at 0 K, from structures that the learned potential PET-MAD proposed. Each functional has its own relaxations. Against measurements, the constants d of stress-free cells in r²SCAN+rVV10 had errors of −22 to +28% (9 values) in AlN and its alloys."], "members": [{"member": "Ti", "r²SCAN+rVV10": 13.55, "r²SCAN": 12.69, "PBEsol": 16.73, "LDA": 17.82, "HSE06": 13.44}, {"member": "Hf", "r²SCAN+rVV10": 13.6, "r²SCAN": 12.71, "PBEsol": 16.91, "LDA": 18.2, "HSE06": 13.57}, {"member": "Si", "r²SCAN+rVV10": 11.46, "r²SCAN": 10.93, "PBEsol": 13.32, "LDA": 13.88, "HSE06": 11.42}], "agreement": {"margin": 0.05, "all methods": {"on_each_member's_sign": {"agree": 3, "disagree": 0}, "on_each_pair's_order": {"agree": 2, "disagree": 0, "too_close_to_tell": 1}}, "r²SCAN against r²SCAN+rVV10": {"on_each_member's_sign": {"agree": 3, "disagree": 0}, "on_each_pair's_order": {"agree": 2, "disagree": 0, "too_close_to_tell": 1}, "mean_difference": -0.76, "mean_absolute_difference_as_percent_of_the_mean_size": 5.9, "mean_absolute_difference_in_changes_between_members_as_percent_of_their_mean_size": 16.8}, "PBEsol against r²SCAN+rVV10": {"on_each_member's_sign": {"agree": 3, "disagree": 0}, "on_each_pair's_order": {"agree": 2, "disagree": 0, "too_close_to_tell": 1}, "mean_difference": 2.78, "mean_absolute_difference_as_percent_of_the_mean_size": 21.6, "mean_absolute_difference_in_changes_between_members_as_percent_of_their_mean_size": 67.8}, "LDA against r²SCAN+rVV10": {"on_each_member's_sign": {"agree": 3, "disagree": 0}, "on_each_pair's_order": {"agree": 2, "disagree": 0, "too_close_to_tell": 1}, "mean_difference": 3.76, "mean_absolute_difference_as_percent_of_the_mean_size": 29.2, "mean_absolute_difference_in_changes_between_members_as_percent_of_their_mean_size": 101.9}, "HSE06 against r²SCAN+rVV10": {"on_each_member's_sign": {"agree": 3, "disagree": 0}, "on_each_pair's_order": {"agree": 2, "disagree": 0, "too_close_to_tell": 1}, "mean_difference": -0.06, "mean_absolute_difference_as_percent_of_the_mean_size": 0.5, "mean_absolute_difference_in_changes_between_members_as_percent_of_their_mean_size": 3.7}}}, {"quantity": "the wurtzite phase's thickness coupling kt², in %", "methods_and_checks": ["DFT, for one domain at 0 K, from structures that the learned potential PET-MAD proposed. Each functional has its own relaxations. Against measurements, the coupling of stress-free cells in r²SCAN+rVV10 had errors of −4 to +94% (7 values) in AlN and its alloys."], "members": [{"member": "Ti", "r²SCAN+rVV10": 22.4, "r²SCAN": 20.6, "PBEsol": 26.2, "LDA": 28.9, "HSE06": 22.4}, {"member": "Hf", "r²SCAN+rVV10": 22.7, "r²SCAN": 20.8, "PBEsol": 26.7, "LDA": 29.7, "HSE06": 22.8}, {"member": "Si", "r²SCAN+rVV10": 19.2, "r²SCAN": 18.0, "PBEsol": 21.3, "LDA": 23.3, "HSE06": 19.4}], "agreement": {"margin": 0.15, "all methods": {"on_each_member's_sign": {"agree": 3, "disagree": 0}, "on_each_pair's_order": {"agree": 3, "disagree": 0}}, "r²SCAN against r²SCAN+rVV10": {"on_each_member's_sign": {"agree": 3, "disagree": 0}, "on_each_pair's_order": {"agree": 3, "disagree": 0}, "mean_difference": -1.63, "mean_absolute_difference_as_percent_of_the_mean_size": 7.6, "mean_absolute_difference_in_changes_between_members_as_percent_of_their_mean_size": 20.0}, "PBEsol against r²SCAN+rVV10": {"on_each_member's_sign": {"agree": 3, "disagree": 0}, "on_each_pair's_order": {"agree": 3, "disagree": 0}, "mean_difference": 3.3, "mean_absolute_difference_as_percent_of_the_mean_size": 15.4, "mean_absolute_difference_in_changes_between_members_as_percent_of_their_mean_size": 54.3}, "LDA against r²SCAN+rVV10": {"on_each_member's_sign": {"agree": 3, "disagree": 0}, "on_each_pair's_order": {"agree": 3, "disagree": 0}, "mean_difference": 5.87, "mean_absolute_difference_as_percent_of_the_mean_size": 27.4, "mean_absolute_difference_in_changes_between_members_as_percent_of_their_mean_size": 82.9}, "HSE06 against r²SCAN+rVV10": {"on_each_member's_sign": {"agree": 3, "disagree": 0}, "on_each_pair's_order": {"agree": 3, "disagree": 0}, "mean_difference": 0.1, "mean_absolute_difference_as_percent_of_the_mean_size": 0.5, "mean_absolute_difference_in_changes_between_members_as_percent_of_their_mean_size": 5.7}}}, {"quantity": "the wurtzite phase's C33, in GPa", "methods_and_checks": ["DFT, for one domain at 0 K, from structures that the learned potential PET-MAD proposed. Each functional has its own relaxations. Against measurements, the stiffness of stress-free cells in r²SCAN+rVV10 had errors of −16 to +14% (19 values) in AlN and its alloys."], "members": [{"member": "Ti", "r²SCAN+rVV10": 191.0, "r²SCAN": 195.0, "PBEsol": 167.0, "LDA": 167.0, "HSE06": 191.0}, {"member": "Hf", "r²SCAN+rVV10": 190.0, "r²SCAN": 194.0, "PBEsol": 165.0, "LDA": 165.0, "HSE06": 190.0}, {"member": "Si", "r²SCAN+rVV10": 207.0, "r²SCAN": 209.0, "PBEsol": 187.0, "LDA": 190.0, "HSE06": 207.0}], "agreement": {"margin": 1.5, "all methods": {"on_each_member's_sign": {"agree": 3, "disagree": 0}, "on_each_pair's_order": {"agree": 2, "disagree": 0, "too_close_to_tell": 1}}, "r²SCAN against r²SCAN+rVV10": {"on_each_member's_sign": {"agree": 3, "disagree": 0}, "on_each_pair's_order": {"agree": 2, "disagree": 0, "too_close_to_tell": 1}, "mean_difference": 3.33, "mean_absolute_difference_as_percent_of_the_mean_size": 1.7, "mean_absolute_difference_in_changes_between_members_as_percent_of_their_mean_size": 11.8}, "PBEsol against r²SCAN+rVV10": {"on_each_member's_sign": {"agree": 3, "disagree": 0}, "on_each_pair's_order": {"agree": 2, "disagree": 0, "too_close_to_tell": 1}, "mean_difference": -23.0, "mean_absolute_difference_as_percent_of_the_mean_size": 11.7, "mean_absolute_difference_in_changes_between_members_as_percent_of_their_mean_size": 29.4}, "LDA against r²SCAN+rVV10": {"on_each_member's_sign": {"agree": 3, "disagree": 0}, "on_each_pair's_order": {"agree": 2, "disagree": 0, "too_close_to_tell": 1}, "mean_difference": -22.0, "mean_absolute_difference_as_percent_of_the_mean_size": 11.2, "mean_absolute_difference_in_changes_between_members_as_percent_of_their_mean_size": 47.1}, "HSE06 against r²SCAN+rVV10": {"on_each_member's_sign": {"agree": 3, "disagree": 0}, "on_each_pair's_order": {"agree": 2, "disagree": 0, "too_close_to_tell": 1}, "mean_difference": 0.0, "mean_absolute_difference_as_percent_of_the_mean_size": 0.0, "mean_absolute_difference_in_changes_between_members_as_percent_of_their_mean_size": 0.0}}}]}